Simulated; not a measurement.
{"formula": "Y5Zn2Te2", "space_group": "Cmce", "property": "magnetic moments under pressure", "method": {"name": "r²SCAN+rVV10, from cells of slightly less and more volume with the shape and atoms relaxed, at 0 K", "program": "dft", "known_error": "In our tests of r²SCAN on three strongly magnetic metals, the net moment's fall with pressure was within 12% of the measured one in two of them, but three times too small in YFe₂, and in 29 crystals whose d ln m/d ln V was 1 or more, another meta-GGA found no magnetic order in half, and typically differed by a factor of two in the rest."}, "notes": ["The values leave out spin–orbit coupling."], "caution": "The crystal's structure or ground state is in some doubt; see the notes after the results.", "values": {"log_moment_slope_with_log_volume": 0.45, "hydrostatic_bulk_modulus_GPa": 62.3}, "structure": {"cell": {"a": 15.362, "b": 7.895, "c": 7.841}, "sites": [["Y", "4a", 0, 0, 0], ["Y", "16g", 0.1266, 0.1672, 0.3345], ["Zn", "8f", 0, 0.1254, 0.6235], ["Te", "8d", 0.2054, 0, 0]], "relaxed_in": "r²SCAN+rVV10", "starting_structure": "a calculated one from the Alexandria database"}, "ground_state": {"method": "r²SCAN+rVV10", "program": "dft", "energy_above_hull_meV_per_atom": 6, "magnetic_order": "ferromagnetic", "kind_of_order_is_decided_in_this_method": false}, "notes_on_the_results": {"notes": ["With 2% less and more volume (steps of 0.02 in ln V), and the shape and atoms relaxed, in the same magnetic order, the pressure changes by +1.30 and −1.19 GPa, which is a bulk modulus of 62.3 GPa. Each 1% of volume changes a by 0.33%, b by 0.30% and c by 0.37%.", "The integral of the spin density's size, which is 0.13 μB per atom, changes by −0.87% when squeezed and by +0.93% when stretched, so d ln m/d ln V is 0.45. The net moment changes by −0.003 and +0.002 μB per formula unit.", "The remaining notes are on the crystal's structure and ground state.", "The crystal lies 6 meV per atom above another structure of this formula, one built by analogy with a form of Y₅Fe₂Te₂, in space group Cmcm.", "The magnetic order is undecided, since the lowest states are too close to rank with confidence. DFT often gives a metal weak moments that the real one lacks, so this one's may not be real."]}, "run_times": {"this_property": ["r²SCAN+rVV10 relaxation in a fixed cell, 6 runs (18 atoms, 200 k-points, spin-polarised, 3 steps): 2.2 to 4.1 min each on 16 vCPUs (Intel Xeon), summing to 16 min."]}}